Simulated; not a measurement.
{"formula": "ThPo2I2", "space_group": "C2/m", "property": "orbital make-up of the electronic states", "method": {"name": "r²SCAN+rVV10, with Löwdin's projections of the states", "program": "our DFT code", "known_error": "In our tests on 61 crystals, our DFT code and VASP agreed within 0.05 eV on a centre and 1 point on a share nine times in ten, but another choice of orbitals often changes a share by 10 to 60% of itself, and typically moves a centre by 0.1 eV, or by 0.3 for an early metal's d and 0.7 for a metal's p."}, "notes": ["Our DFT code projects the states on free atoms' orbitals, made orthogonal by Löwdin's method, and our own script averages over energy, so counts and shares are approximate.", "A shell's centre is the mean energy of the middle 80% of its filled states, over all its element's atoms, and its marks are the means around their 10% and 90% points. Its count includes its share of the bonds, so a formally empty shell has one too.", "Energies are from the valence-band top, and states are counted down to −12 eV, or −17 for Th 6d, Po 6p and I 5p. A shell may have gaps between its marks, so its centre is a mean and needn't be a level. Weight in a distant band can pull a mark far out, and the centre too.", "The shares of the highest filled and the lowest empty state are means over any states that are degenerate with them. Those within 0.3 eV can differ, since a flatter band nearby can outweigh that state.", "In reality the 5f states of Th are much changed by spin–orbit coupling and by correlation, which are left out, so their figures are only a rough guide.", "The rest of the states lies in shells that aren't named, such as most elements' outer s, or in no orbital, as between the atoms. Most metals' empty p shells aren't projected on, so their neighbours' counts and shares take in part of that weight.", "The d shell of Th is wide enough to take in part of the neighbours' states, so its weight in the filled states can be too high.", "The f shell of Th is empty in the free atom, so its count is mixed in from other states, and its weight in the filled states depends much on the projection.", "r²SCAN puts the empty f levels of Th too low, so their share of the lowest empty states can be too high.", "The remaining notes are on the crystal's structure and ground state.", "Nearly all the compounds of Po from which the hull is built are copies of like elements' compounds, so a missing competing phase is likelier than usual.", "The ground state's two gaps alone don't show whether spin–orbit coupling has inverted the bands.", "Without spin–orbit coupling, the gap in r²SCAN+rVV10 of a compound of Pb, Bi or Po can be far wider than the real one, as it is in PbTe and Bi₂Te₃.", "With spin–orbit coupling a gap in r²SCAN+rVV10 is usually too narrow, unless the bands are inverted, so it needn't be nearer the real one than the gap without."], "values": {"filled_shells": {"Th 6d": {"electrons_per_atom": 2.5, "centre_eV": null, "lower_mark_eV": null, "upper_mark_eV": -0.7}, "Th 5f": {"electrons_per_atom": 0.6, "centre_eV": -1.51, "lower_mark_eV": -3.2, "upper_mark_eV": -0.4}, "Po 6p": {"electrons_per_atom": 4.1, "centre_eV": -1.92, "lower_mark_eV": -4.0, "upper_mark_eV": -0.5}, "I 5p": {"electrons_per_atom": 5.2, "centre_eV": -2.72, "lower_mark_eV": -3.9, "upper_mark_eV": -1.4}}, "shares_within_0.3_eV_of_the_valence_band_top_percent": {"Po 6p": 71, "Th 6d": 13, "Th 5f": 10, "I 5p": 4, "the rest": 2}, "shares_within_0.3_eV_of_the_conduction_band_bottom_percent": {"Po 6p": 84, "Th 5f": 3, "I 5p": 3, "Th 6d": 2, "the rest": 8}, "shares_of_the_highest_filled_state_percent": {"Po 6p": 69, "Th 6d": 16, "Th 5f": 10, "I 5p": 4, "the rest": 2}, "shares_of_the_lowest_empty_state_percent": {"Po 6p": 83, "Th 6d": 3, "I 5p": 3, "Th 5f": 3, "the rest": 9}}, "structure": {"cell": {"a": 7.739, "b": 14.581, "c": 7.834, "beta": 111.4}, "sites": [["Th", "4g", 0, 0.1429, 0], ["Po", "4i", 0.1324, 0, 0.354], ["Po", "4i", 0.354, 0, 0.1218], ["I", "8j", 0.2249, 0.2103, 0.7466]], "relaxed_in": "r²SCAN+rVV10", "starting_structure": "a guess, made by putting other elements into another crystal's structure, with its cell estimated from like compounds, by learned potentials and a fit to DFT's volumes"}, "ground_state": {"method": "r²SCAN+rVV10", "program": "our DFT code", "energy_above_hull_meV_per_atom": 0, "magnetic_order": "none"}, "notes_on_the_results": {"notes": ["Part of Th 6d lies far down, among the s bands, which pull its lower mark down to −10.3 eV, and can pull its centre too, which comes out at −3.03 eV, so neither is given as a value.", "These states are calculated without spin–orbit coupling, which would split I 5p, Po 6p, Th 5f and Th 6d, and could mix or swap the make-up of the band edges."]}, "run_times": {"this_property": ["Our DFT code, r²SCAN+rVV10 single point with density of states (10 atoms, 100 k-points, 648-point k-mesh for the density of states): 63 s on 16 vCPUs (Intel Xeon)."]}}